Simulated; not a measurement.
{"formula": "Dy4PdGa12", "space_group": "Im-3m", "property": "pair of antisites", "of": {"defect": "Ga and Pd on each other's sites", "charge": 0}, "method": {"name": "r²SCAN supercell, relaxed in a fixed cell", "program": "our DFT code", "known_error": "It wasn't checked against measurement; in our tests larger cells changed it by up to 0.52 eV, and may change it by more where the two atoms aren't neighbours or leave their sites."}, "notes": ["Two nearby atoms of unlike elements, from among Dy, Ga and Pd, were exchanged in a supercell of 68 atoms that repeats every 12.1 Å, and all atoms were relaxed in the fixed cell.", "An element's sites are numbered in the order in which the structure lists them.", "The remaining notes are on the crystal's structure and ground state.", "Dy is calculated as trivalent, with its 4f electrons held in the core, so their moment and levels are left out. Its PAW file is pslibrary's, regenerated with an added f projector that was set by agreement with VASP."], "values": {"energy_to_exchange_two_nearby_atoms_eV": 1.45}, "structure": {"cell": {"a": 8.553}, "sites": [["Dy", "8c", 0.25, 0.25, 0.25], ["Pd", "2a", 0, 0, 0], ["Ga", "12d", 0.25, 0, 0.5], ["Ga", "12e", 0.2974, 0, 0]], "relaxed_in": "r²SCAN", "starting_structure": "a calculated one from the Materials Project"}, "ground_state": {"method": "r²SCAN", "program": "our DFT code", "energy_above_hull_meV_per_atom": 0, "magnetic_order_without_4f_moments": "none"}, "notes_on_the_results": {"notes": ["The cheapest pair is Ga2–Pd (2.54 Å), whose exchange takes 1.45 eV.", "The mean distance to the atoms that were nearest to each site goes from 2.71 to 2.60 Å with Pd on Ga2's site (5 Ga) and from 2.54 to 2.64 Å with Ga on Pd's site (1 Pd and 5 Ga).", "A learned potential (PET-OMat) gave DFT its first guesses, and found no other low minimum by pushing the atoms around this pair, leaving aside any in which it goes back. Also relaxed: Ga1–Pd (4.78 Å), 0.08 eV higher. Further pairs were relaxed only with that potential, which puts Dy–Ga2 (3.05 Å), Dy–Ga1 (3.02 Å) and Dy–Pd (3.70 Å) higher, though it can misrank them."]}, "run_times": {"this_property": ["The learned potential PET-OMat, relaxations of a supercell with an antisite pair (68 atoms, 5 defect positions): 38 s on 16 vCPUs (AMD EPYC).", "Our DFT code, r²SCAN relaxation in a fixed cell, 3 runs (68 atoms, 16 k-points): from 36 s (4 steps) to 70 s (7 steps) on 16 vCPUs (AMD EPYC), summing to 2.6 min.", "Our DFT code, r²SCAN single point, 6 runs (68 atoms): from 45 s (16 k-points, spin-polarised) to 4.6 min (5×5×5 k-mesh) on 16 vCPUs, summing to 12 min.", "Our DFT code, r²SCAN single point, 2 runs (17 atoms): 14 s (4×4×4 k-mesh) and 32 s (500 k-points) on 4 vCPUs (AMD EPYC).", "Together these used 4.0 vCPU-hours.", "Its runs, timed or not, include those on the perfect crystal."]}}